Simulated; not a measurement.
{"formula": "CrCoRuGe", "space_group": "F-43m", "property": "magnetic moments under pressure", "method": {"name": "r²SCAN, from cells of slightly less and more volume with the shape and atoms relaxed, at 0 K", "program": "dft", "known_error": "In our tests of r²SCAN on three strongly magnetic metals, the net moment's fall with pressure was within 12% of the measured one in two of them, but three times too small in YFe₂, and in 29 crystals whose d ln m/d ln V was 1 or more, another meta-GGA found no magnetic order in half, and typically differed by a factor of two in the rest."}, "notes": ["The remaining notes are on the crystal's structure and ground state.", "r²SCAN puts the magnetic metals Cr, Fe and Co too low in energy beside many of their compounds, so one that has been made can seem unstable, most of all where that element is among its competing phases.", "r²SCAN can give a metal moments that are too large, or that the real one lacks, and can choose the wrong order."], "structure": {"cell": {"a": 5.854}, "sites": [["Cr", "4a", 0, 0, 0], ["Co", "4c", 0.25, 0.25, 0.25], ["Ru", "4d", 0.75, 0.75, 0.75], ["Ge", "4b", 0.5, 0.5, 0.5]], "relaxed_in": "r²SCAN", "starting_structure": "a calculated one from the Open Quantum Materials Database"}, "values": {"log_moment_slope_with_log_volume": 1.01, "hydrostatic_bulk_modulus_GPa": 224}, "ground_state": {"method": "r²SCAN", "program": "dft", "energy_above_hull_meV_per_atom": 80, "magnetic_order": "ferromagnetic"}, "notes_on_the_results": {"notes": ["With 2% less and more volume (steps of 0.02 in ln V), and the shape and atoms relaxed, in the same magnetic order, the pressure changes by +4.71 and −4.25 GPa, which is a bulk modulus of 224 GPa.", "The integral of the spin density's size, which is 0.96 μB per atom, changes by −1.90% when squeezed and by +2.13% when stretched, so d ln m/d ln V is 1.01. The net moment changes by −0.008 and +0.010 μB per formula unit."]}, "run_times": {"this_property": ["r²SCAN relaxation in a fixed cell, 3 runs (4 atoms, 16×16×16 k-mesh, spin-polarised, 1 step): 12 to 14 s each on 16 vCPUs (Intel Xeon), summing to 39 s."]}}